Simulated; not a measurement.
{"formula": "ScZrFe2", "space_group": "P4/mmm", "property": "magnetic ground state among collinear orders", "method": {"name": "r²SCAN", "program": "dft", "known_error": "On metals of V to Ni other than oxides and halides in our tests, it told rightly whether a magnet has a net moment or is an antiferromagnet in 82 of 96, made strong magnets' net moments 14% too large on average, and gave moments to 13 of 22 that have no magnetic order. Its competing phases and elements may have used any of our builds. Put on one zero, their energies agreed within 0.13 meV per atom in nine of ten, but about one magnetic run in fifty ended in another state."}, "notes": ["The moments are spins alone, and a site's is that within a sphere whose radius is about 0.4 of its atom's shortest bond.", "Moments that are too large can reverse the polarisation's sign, as they do in iron.", "r²SCAN puts the magnetic metals Cr, Fe and Co too low in energy beside many of their compounds, so one that has been made can seem unstable, most of all where that element is among its competing phases.", "In our tests r²SCAN made most magnetic metals' net moments too large, a few by over half. A weak moment can be several times too large, and even a large one may not be real."], "caution": "Some of these results are doubtful; see the notes after them.", "structure": {"cell": {"a": 3.287, "c": 6.318}, "sites": [["Sc", "1a", 0, 0, 0], ["Zr", "1b", 0, 0, 0.5], ["Fe", "2h", 0.5, 0.5, 0.2678]], "relaxed_in": "r²SCAN", "starting_structure": "a calculated one from the Alexandria database"}, "values": {"magnetic_order": "ferrimagnetic", "kind_of_order_is_decided_in_this_method": false, "net_moment_μB_per_formula_unit": 2.69, "magnetisation_T": 0.46, "site_moments_μB": {"Sc": -0.51, "Zr": -0.57, "Fe": 2.44}, "spin_polarisation_at_fermi_level_percent": -52, "list_of_orders": [{"order": "parallel spins on Fe with Zr opposed", "energy_meV_per_magnetic_atom": 0}, {"order": "spins opposed in none of the Fe–Fe pairs at 2.93 Å, half at 3.29 Å and none at 3.38 Å", "energy_meV_per_magnetic_atom": 15.2}, {"order": "spins opposed in none of the Fe–Fe pairs at 2.93 Å, none at 3.29 Å and all at 3.38 Å", "energy_meV_per_magnetic_atom": 15.7}, {"order": "spins opposed in all of the Fe–Fe pairs at 2.93 Å, none at 3.29 Å and all at 3.38 Å", "energy_meV_per_magnetic_atom": 45}]}, "ground_state": {"method": "r²SCAN", "program": "dft", "energy_above_hull_meV_per_atom": 203}, "notes_on_the_results": {"notes": ["By their coarse meshes of k-points, the list's energies can be several meV off.", "The polarisation is averaged over about 0.1 eV, and is negative since it favours the minority spin.", "The magnetic order is undecided, since the lowest states are too close to rank with confidence. One of them has opposed spins and no net moment, and the values are for another.", "This is the lowest state found from 14 collinear starts. The list's distances and energies, per Fe, are from rougher runs with fewer k-points, on the structure relaxed from parallel spins. With the two compared states relaxed and with the full k-points, the best other state whose large spins aren't parallel lies 1.5 meV per Fe higher. The list leaves out further states, from +75 up.", "The best other state, which lay at +15.2 meV per Fe in the rougher runs, has relaxed into a structure that differs from the ground state's by a strain of up to 3.2% and shifts of up to 0.02 Å. A start with parallel spins that is relaxed from there reaches no clearly lower form."]}}